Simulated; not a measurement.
{"formula": "Na2Zn3(SeO3)4", "space_group": "C2/c", "property": "relaxed structure and ground state", "method": {"name": "SCAN", "program": "VASP 6.6.1", "in_general": "The crystal is relaxed with density functional theory in VASP, a plane-wave PAW code, using SCAN, a meta-GGA functional, with spin. DFT starts from a learned potential's guess (PET-MAD or PET-OMat) where that lies near the starting structure, and from the starting structure too where the guess goes far. A few collinear magnetic orders are tried wherever a moment survives, and the relaxation keeps the starting symmetry unless such an order lowers it. All this is at 0 K, for perfectly ordered crystals, without zero-point energy, spin–orbit coupling, a Hubbard U or long-range dispersion forces. VASP gives the energies, forces and stresses, and our own optimiser moves the atoms and the cell, with the stress corrected for the finite cutoff."}, "values": {"volume_Å3_per_atom": 14.0, "density_g_per_cm3": 4.23, "formation_energy_eV_per_atom": -1.335, "band_gap_eV": 3.99, "least_direct_gap_eV": 4.11, "magnetic_order": "none"}, "structure": {"cell": {"a": 12.099, "b": 6.689, "c": 14.535, "beta": 90.42}, "sites": [["Na", "8f", 0.1268, 0.1345, 0.4655], ["Zn", "4e", 0, 0.2329, 0.25], ["Zn", "8f", 0.0059, 0.3109, 0.8677], ["Se", "8f", 0.1411, 0.3294, 0.0678], ["Se", "8f", 0.1834, 0.1007, 0.7328], ["O", "8f", 0.0305, 0.4016, 0.1402], ["O", "8f", 0.0671, 0.2086, 0.9843], ["O", "8f", 0.1009, 0.0867, 0.6368], ["O", "8f", 0.1274, 0.3091, 0.7812], ["O", "8f", 0.1288, 0.0902, 0.2977], ["O", "8f", 0.1757, 0.4514, 0.523]], "relaxed_in": "SCAN", "starting_structure": "a measured one from the Crystallography Open Database", "before_relaxation": {"space_group": "C2/c", "cell": {"a": 12.141, "b": 6.731, "c": 14.552, "beta": 90.17}, "sites": [["Na", "8f", 0.1274, 0.1345, 0.463], ["Zn", "4e", 0, 0.2201, 0.25], ["Zn", "8f", 0.005, 0.3173, 0.8678], ["Se", "8f", 0.1392, 0.3296, 0.0681], ["Se", "8f", 0.1821, 0.1061, 0.7315], ["O", "8f", 0.0286, 0.393, 0.1397], ["O", "8f", 0.0703, 0.2133, 0.9828], ["O", "8f", 0.1, 0.0855, 0.6373], ["O", "8f", 0.1248, 0.3113, 0.7776], ["O", "8f", 0.1312, 0.0825, 0.2971], ["O", "8f", 0.1694, 0.4487, 0.5275]]}}, "measured": ["Measured at 293 K: a = 12.141 Å, b = 6.731 Å, c = 14.552 Å and β = 90.17° (Lü et al., Journal of Solid State Chemistry, 2016; COD 1560651). The relaxed volume is 1.1% smaller. In the measured cell, the relaxed fractional coordinates put every atom within 0.11 Å of its measured place."], "notes_on_the_results": {"notes": ["Relaxed Na₂Zn₃(SeO₃)₄: space group C2/c, 42 atoms in the primitive cell, 14.00 Å³ per atom, 4.23 g/cm³", "Neighbours: Na has 7 O (6 at 2.35 to 2.53 and 1 at 3.02 Å) [1 more O at 3.45 Å]. Zn1 has 4 O (2 at 1.95 and 2 at 1.99 Å) [ZnO₄ tetrahedron, angles 98 to 121°]. Zn2 has 5 O (4 at 1.94 to 1.98 and 1 at 2.69 Å) [1 more O at 2.88 Å]. Se1 and Se2 have 3 O at 1.66 to 1.78 Å [SeO₃ trigonal pyramid]. O1 has 1 Se at 1.78 Å, 2 Zn at 1.98 and 1.99 Å and 1 Na at 3.02 Å. O2 has 1 Se at 1.71 Å, 1 Zn at 1.97 Å (Se–O–Zn 130°) and 2 Na at 2.42 and 2.51 Å. O3 and O5 have 1 Se at 1.71 to 1.72 Å, 1 Zn at 1.95 to 1.98 Å (Se–O–Zn 111 to 118°) and 1 Na at 2.46 to 2.53 Å. O4 has 1 Se at 1.70 Å and 2 Zn at 1.94 and 2.69 Å. O6 has 1 Se at 1.66 Å and 2 Na at 2.35 and 2.46 Å. The shortest Na–Zn distance is 3.15 Å, Zn–Zn 3.42 Å and Na–Na 3.50 Å.", "Formation energy: −1.335 eV per atom, from bcc Na (space group Im-3m), hcp Zn (space group P6_3/mmc), trigonal Se (space group P3_121) and O₂ molecules.", "Magnetism: no moments survive from a start with parallel spins.", "Band gap (SCAN): 3.99 eV, indirect, from the zone-boundary point k = (1, 0, 0) to a point near k = (0, 0.23, 0). The least direct gap is 4.11 eV, at a point near k = (0.88, 0, −0.3). Here k is in the reciprocal axes of the conventional cell."]}, "run_times": {"this_calculation": ["The learned potential PET-MAD, first guess at the structure, which DFT may not use (42 atoms): 13 s on 4 vCPUs (Intel Xeon).", "VASP, SCAN single point, 2 runs (42 atoms): 8.7 min (9 k-points, spin-polarised, light settings) and 18 min (50 k-points) on 16 vCPUs (AMD EPYC).", "The learned potential PET-OMat, finite-difference Hessian to precondition DFT's relaxation (42 atoms): 19 s on 4 vCPUs (AMD EPYC).", "VASP, SCAN relaxation (42 atoms, 9 k-points, 9 steps): 45 min on 16 vCPUs (AMD EPYC).", "VASP, SCAN single point with band energies (42 atoms, 16 k-points, bands at 116 k-points): 86 min on 16 vCPUs (AMD EPYC).", "Together these used 42 vCPU-hours."]}}